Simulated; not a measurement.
{"formula": "LiBa2CuH6", "space_group": "Fm-3m", "property": "relaxed structure and formation energy", "method": {"name": "r²SCAN", "program": "dft", "known_error": "On compounds other than oxides and halides in our tests, it missed measured formation enthalpies by 0.06 eV per atom and volumes by 1.6% on average. Its competing phases and elements may have used any of our builds. Put on one zero, their energies agreed within 0.13 meV per atom in nine of ten, but about one magnetic run in fifty ended in another state."}, "notes": ["A learned potential took the relaxation's first steps, and DFT finished it. No distortion of lower symmetry was looked for, except any that an order of spins or orbitals brings, so the crystal may be unstable against one.", "The hull is built from a list of measured and predicted phases of these elements, in the same method. Most of those were relaxed by a learned potential and then loosely by DFT, which in a few left the potential's cell as it was.", "In our tests the cohesive energies of 22 transition metals missed by 0.4 eV per atom on average, and a compound carries its elements' errors in proportion.", "The formation energy leaves out zero-point energy, which matters with so much hydrogen.", "The formation energy is relative to bcc Li, bcc Ba, fcc Cu and H₂ molecules.", "Our list of phases has no other structure of this formula, so none was compared.", "The gap in r²SCAN is typically 20 to 30% too narrow, by our tests."], "values": {"formation_energy_eV_per_atom": -0.489, "energy_above_hull_meV_per_atom": 38, "cohesive_energy_eV_per_atom": 2.85, "band_gap_eV": 1.22, "gap_is_direct": false, "least_direct_gap_eV": 1.32, "density_g_per_cm3": 4.68, "volume_Å3_per_atom": 12.45, "magnetic_order": "none", "dimensions_of_bonding": 3, "is_polar": false, "nearest_neighbours_Å": {"Cu–H": 1.87, "Li–H": 2.09, "Ba–H": 2.8}, "neighbours": {"Li": "6 H at 2.09 Å [LiH₆ octahedron]", "Ba": "12 H at 2.80 Å [BaH₁₂ cuboctahedron]", "Cu": "6 H at 1.87 Å [CuH₆ octahedron]", "H": "1 Cu at 1.87 Å, 1 Li at 2.09 Å and 4 Ba at 2.80 Å"}, "shortest_distances_of_other_pairs_Å": {"Li–Ba": 3.43, "Ba–Cu": 3.43, "Li–Cu": 3.96, "Ba–Ba": 3.96}, "lowest_mixture_of_other_formulas": [{"formula": "BaCuH3", "space_group": "Cmc2_1", "share_of_atoms": 0.5, "formation_energy_eV_per_atom": -0.427, "structure_is_by_analogy": true}, {"formula": "LiBaH3", "space_group": "Pm-3m", "share_of_atoms": 0.5, "formation_energy_eV_per_atom": -0.627, "structure_is_from": "the Materials Project"}], "energy_above_that_mixture_meV_per_atom": 38}, "structure": {"cell": {"a": 7.926}, "sites": [["Li", "4a", 0, 0, 0], ["Ba", "8c", 0.25, 0.25, 0.25], ["Cu", "4b", 0.5, 0.5, 0.5], ["H", "24e", 0.2635, 0, 0]], "relaxed_in": "r²SCAN", "before_relaxation": {"source": "a calculated one from the Alexandria database", "space_group": "Fm-3m", "cell": {"a": 7.965}, "sites": [["Li", "4a", 0, 0, 0], ["Ba", "8c", 0.25, 0.25, 0.25], ["Cu", "4b", 0.5, 0.5, 0.5], ["H", "24e", 0.2631, 0, 0]]}}, "notes_on_the_results": {"notes": ["Through its 6 H, Li shares faces with 8 Ba, and corners with 6 Cu. Through its 12 H, Ba shares faces with 4 Li, 6 Ba and 4 Cu, and corners with 12 Ba. Through its 6 H, Cu shares faces with 8 Ba, and corners with 6 Li.", "No moments survive from a start with parallel spins.", "The band gap is indirect, from X to Γ. The least direct gap lies at X."]}, "run_times": {"relaxation_and_ground_state": ["The learned potential PET-MAD, first guess at the structure, which DFT may not use (10 atoms): 13 s on 4 vCPUs (AMD EPYC).", "r²SCAN single point, 2 runs (10 atoms): 7 s (7×7×7 k-mesh) and 11 s (4×4×4 k-mesh, spin-polarised) on 4 vCPUs (Intel Xeon).", "r²SCAN relaxation (10 atoms, 4×4×4 k-mesh, 4 steps): 9 s on 4 vCPUs (Intel Xeon).", "r²SCAN single point with band energies, 2 runs (10 atoms, 4×4×4 k-mesh): 7 s (bands at 6 k-points) and 11 s (bands at 33 k-points) on 4 vCPUs (Intel Xeon).", "Together these used 3.9 vCPU-minutes."]}}